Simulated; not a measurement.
{"material": "YSe", "space_group": "Fm-3m (225)", "method": "Plane-wave PAW DFT in our DFT code, on a perfect, fully ordered crystal, which may really be disordered, or stable only at another pressure or temperature. The main method, r²SCAN, relaxed it at 0 K within its space group, and searched its primitive cell for a lower electronic or magnetic state. Its Fermi surface is in r²SCAN, PBEsol, LAK (the meta-GGA of Lebeda, Aschebrock and Kümmel), HSE06 and r²SCAN with spin–orbit coupling, all from that structure and any moments, with no further search. Spin–orbit coupling is left out unless it's named. The interpolated bands were cut into sheets at a row of energies, for a thermal mean at 295 K, and Chambers's formula was summed over the electrons' semiclassical orbits on them, without magnetic breakdown. Except in any section on phonons, the scattering isn't calculated. Every state is assumed to have either the same mean free path λ or the same relaxation time, whose size then cancels from the weak-field Hall coefficient.", "definitions": "The Hall tensor R is that of E = (R B) × J, and is negative for electrons. Its mean is a third of its trace. The Hall density is 1/|eR|, from that mean, and counts the carriers only for a single round pocket. ρλ is the resistivity times an equal path, and its mean is that of the mean conductivity. The Hall mobility is the size of the mean R over the mean resistivity, so in an anisotropic metal it mixes directions. It's left out where the anisotropy is extreme, or puts it above the mobility for every choice of axes. The ballistic conductance is per area of the named plane. x lies along a, y in the plane of a and b, and z at right angles to both.", "tests": "Our tests, as shares of a Hall tensor's largest component (or of 0.5e-10 m³/C, if that is more), for assumed scattering: in the main method, finer meshes and sheets moved about 4,000 metals' tensors at 0 K by a median 0.3%, about one in 100 by over 10%, and the worst by 56%. Our own sum over the triangles stands in for the orbits where the usual sheets failed, where ρλ differs over tenfold between directions, or where the tensors at 0 and 295 K lie very far apart. In PBEsol, VASP with BoltzTraP2 repeated 131 cells of up to 8 atoms within a median 2.5% for equal paths and 5% for equal times, though a tenth were over about 20% off, and the worst 73%. The finer settings moved the mean transverse magnetoresistance at 100 T nm by a median 0.3% of itself and up to 20%, where it's over 0.001%. HSE06's k-mesh is twice as coarse as the others', and neither it nor the phonons' meshes were tested.", "lab_check": "Our Hall coefficients missed their lab check, which was fixed beforehand for equal paths. In 15 nonmagnetic compounds at room temperature, two of them silicides and none an aluminide, the main method's differed from the measured ones by a median 59%, with one sign wrong, and 5 of 14 elements' signs were wrong too. For equal times the compounds' differed by 57%, with no sign wrong. With the phonons' own scattering they differed by 39%, with no sign wrong, in the 14 that gave a value. Most of the measurements are of films or were read off figures, and three doubtful ones were left out. Other studies of three of our worst misses, which we looked for only afterwards, differ from those used by up to tenfold and lie nearer to ours, so these figures may overstate our errors up to twofold.", "series": ["Crystals in Fm-3m with 1 Se and 1 X in the primitive cell: Hall coefficients", "Crystals in Fm-3m with 1 Y and 1 X in the primitive cell: Hall coefficients"], "doubts": ["Some of these results are doubtful; see the notes after them."], "with_the_phonons'_scattering": {"method": "The linearised Boltzmann equation was solved at 295 K, at each functional's own 0 K lattice and without spin–orbit coupling, with harmonic phonons and their couplings from density-functional perturbation theory. It leaves out thermal expansion, anharmonicity, defects and all other scattering. The mean free path is ρλ over the resistivity, averaged over three axes.", "doubts": ["Some of these results are doubtful; see the notes after them."], "by_method": {"r²SCAN": {"Hall_coefficient_1e-10_m3_C": -2.65, "resistivity_uohm_cm": 38.3, "mean_free_path_nm": 2.79, "Hall_mobility_cm2_V_s": 6.9, "cell_lengths_A": [5.76, 5.76, 5.76]}, "PBEsol": {"Hall_coefficient_1e-10_m3_C": -2.36, "resistivity_uohm_cm": 27.8, "mean_free_path_nm": 3.75, "Hall_mobility_cm2_V_s": 8.5, "cell_lengths_A": [5.69, 5.69, 5.69]}}, "no_result": {"RPBE": "Its harmonic phonons have imaginary modes, of up to 2i meV, beside which the scattering has no converged value."}, "the_resistivity's_lab_check": "This method missed its lab check. At room temperature the main method differed from the measured phonon-limited resistivities of 10 compounds by a factor of 1.6 on average (7 too low). Studies of one compound can differ by 70%. It differed from 16 less certain values, most of which include defects' resistance, by a factor of 1.9 on average (15 too low).", "notes_on_the_results": {"doubts": ["In r²SCAN and PBEsol the program warned that its phonons hadn't converged with their meshes."]}}, "Hall_coefficient_at_295_K_for_assumed_scattering_1e-10_m3_C": {"r²SCAN": {"equal_mean_free_paths": -2.35, "equal_relaxation_times": -2.4}, "PBEsol": {"equal_mean_free_paths": -2.24, "equal_relaxation_times": -2.29}, "LAK": {"equal_mean_free_paths": -2.39, "equal_relaxation_times": -2.43}, "HSE06": {"equal_mean_free_paths": -2.32, "equal_relaxation_times": -2.39}, "r²SCAN with spin–orbit coupling": {"equal_mean_free_paths": -2.34, "equal_relaxation_times": -2.39}}, "its_mean_for_equal_paths": {"sign": "All 5 methods with a value have it negative, though they share that assumption.", "range_across_methods_1e-10_m3_C": 0.15, "as_percent_of_their_mean_size": 6.4}, "from_that_mean": {"r²SCAN": {"sign": "as of electrons", "Hall_density_1e22_per_cm3": 2.66, "Hall_density_per_atom": 0.634, "Hall_mobility_for_each_nm_of_path_cm2_V_s": 2.19}, "PBEsol": {"sign": "as of electrons", "Hall_density_1e22_per_cm3": 2.78, "Hall_density_per_atom": 0.665, "Hall_mobility_for_each_nm_of_path_cm2_V_s": 2.09}, "LAK": {"sign": "as of electrons", "Hall_density_1e22_per_cm3": 2.61, "Hall_density_per_atom": 0.624, "Hall_mobility_for_each_nm_of_path_cm2_V_s": 2.24}, "HSE06": {"sign": "as of electrons", "Hall_density_1e22_per_cm3": 2.69, "Hall_density_per_atom": 0.643, "Hall_mobility_for_each_nm_of_path_cm2_V_s": 2.14}, "r²SCAN with spin–orbit coupling": {"sign": "as of electrons", "Hall_density_1e22_per_cm3": 2.67, "Hall_density_per_atom": 0.637, "Hall_mobility_for_each_nm_of_path_cm2_V_s": 2.18}}, "by_band_in_r²SCAN_for_equal_paths": {"about": "The bands near the Fermi level, upwards in energy, but for those with next to no part. Two that a screw axis sticks together on a face of the zone count as one.", "bands": [{"percent_of_the_conductivity": 92.3, "part_of_the_mean_Hall_coefficient_1e-10_m3_C": -1.65}, {"percent_of_the_conductivity": 5.2, "part_of_the_mean_Hall_coefficient_1e-10_m3_C": -0.436}, {"percent_of_the_conductivity": 2.4, "part_of_the_mean_Hall_coefficient_1e-10_m3_C": -0.265}]}, "magnetoresistance": {"about": "The rise of the resistivity in a field, in % and to no finer than 0.001, for equal paths. It depends only on the field times the path. A mean is over fields and currents along x, y and z. These values have no lab check.", "transverse_mean": {"r²SCAN": {"100 T nm": 0.69, "1000 T nm": 12.0}, "PBEsol": {"100 T nm": 0.73, "1000 T nm": 13.0}, "LAK": {"100 T nm": 0.69, "1000 T nm": 12.0}, "HSE06": {"100 T nm": 0.65, "1000 T nm": 12.0}, "r²SCAN with spin–orbit coupling": {"100 T nm": 0.65, "1000 T nm": 12.0}}, "longitudinal_mean": {"r²SCAN": {"100 T nm": 0.33, "1000 T nm": 2.8}, "PBEsol": {"100 T nm": 0.36, "1000 T nm": 3.1}, "LAK": {"100 T nm": 0.35, "1000 T nm": 3.0}, "HSE06": {"100 T nm": 0.3, "1000 T nm": 2.4}, "r²SCAN with spin–orbit coupling": {"100 T nm": 0.28, "1000 T nm": 2.5}}}, "Fermi_surface": {"r²SCAN": {"rho_lambda_1e-16_ohm_m2": 10.7, "mean_speed_1e5_m_s": 9.14, "ballistic_conductance_1e15_S_m2": {"(001)": 0.644, "(110)": 0.712, "(111)": 0.736}}, "PBEsol": {"rho_lambda_1e-16_ohm_m2": 10.7, "mean_speed_1e5_m_s": 8.75, "ballistic_conductance_1e15_S_m2": {"(001)": 0.634, "(110)": 0.712, "(111)": 0.738}}, "LAK": {"rho_lambda_1e-16_ohm_m2": 10.7, "mean_speed_1e5_m_s": 9.17, "ballistic_conductance_1e15_S_m2": {"(001)": 0.652, "(110)": 0.714, "(111)": 0.736}}, "HSE06": {"rho_lambda_1e-16_ohm_m2": 10.8, "mean_speed_1e5_m_s": 10.1, "ballistic_conductance_1e15_S_m2": {"(001)": 0.637, "(110)": 0.706, "(111)": 0.729}}, "r²SCAN with spin–orbit coupling": {"rho_lambda_1e-16_ohm_m2": 10.7, "mean_speed_1e5_m_s": 9.13, "ballistic_conductance_1e15_S_m2": {"(001)": 0.64, "(110)": 0.709, "(111)": 0.734}}}, "at_0_K": {"Hall_coefficient_1e-10_m3_C": {"r²SCAN": {"equal_mean_free_paths": -2.34, "equal_relaxation_times": -2.4}}, "largest_change_of_a_component_with_finer_meshes_and_sheets_in_r²SCAN": {"equal_mean_free_paths": {"1e-10_m3_C": 0.002, "percent_of_the_largest_component": 0.1}, "equal_relaxation_times": {"1e-10_m3_C": 0.002, "percent_of_the_largest_component": 0.1}}}, "copper_calculated_likewise": {"Hall_coefficient_at_295_K_1e-10_m3_C": {"with_the_phonons'_scattering": {"r²SCAN": -0.399, "PBEsol": -0.389, "RPBE": -0.477}, "equal_mean_free_paths": {"r²SCAN": -0.357, "PBEsol": -0.358, "LAK": -0.35, "HSE06": -0.375}, "equal_relaxation_times": {"r²SCAN": -0.452, "PBEsol": -0.453, "LAK": -0.444, "HSE06": -0.472}}, "transverse_magnetoresistance_at_100_T_nm_percent": {"r²SCAN": 0.027, "PBEsol": 0.027, "LAK": 0.027, "HSE06": 0.028}}, "structure_in_r²SCAN": {"conventional_cell": {"lengths_A": [5.76, 5.76, 5.76], "angles_deg": [90.0, 90.0, 90.0]}, "primitive_vectors_A": [[0.0, 2.88, 2.88], [2.88, 0.0, 2.88], [2.88, 2.88, 0.0]], "fractional_sites": [["Y", 0.0, 0.0, 0.0], ["Se", 0.5, 0.5, 0.5]]}, "notes_on_the_results": {"doubts": ["Its lattice has imaginary harmonic phonons at 295 K in RPBE, of up to 2i meV. Whether the real crystal keeps this structure wasn't calculated. In RPBE the program warned that its phonons hadn't converged with their meshes."]}, "run_times": ["r²SCAN relaxation of the crystal, with a search for lower electronic states, in our DFT code (2 atoms): 13 s on 32 vCPUs (AMD EPYC).", "r²SCAN Fermi sheets at 295 K, with their orbits in a magnetic field, in our DFT code (2 atoms): 154 s on 16 vCPUs (Intel Xeon).", "r²SCAN Fermi sheets at 0 K, with their orbits in a magnetic field, in our DFT code, 2 runs (2 atoms): 9 to 23 s each on 16 vCPUs (Intel Xeon).", "PBEsol Fermi sheets at 295 K, with their orbits in a magnetic field, in our DFT code (2 atoms): 208 s on 16 vCPUs (Intel Xeon).", "LAK Fermi sheets at 295 K, with their orbits in a magnetic field, in our DFT code (2 atoms): 111 s on 16 vCPUs (Intel Xeon).", "HSE06 Fermi sheets at 295 K, with their orbits in a magnetic field, in our DFT code (2 atoms): 54 s on 16 vCPUs (Intel Xeon).", "r²SCAN with spin–orbit coupling Fermi sheets at 295 K, with their orbits in a magnetic field, in our DFT code (2 atoms): 67 s on 16 vCPUs (AMD EPYC).", "r²SCAN phonons and their Hall coefficient, in our DFT code (2 atoms): 173 s on 32 vCPUs (Intel Xeon).", "PBEsol relaxation of the crystal, with a search for lower electronic states, in our DFT code (2 atoms): 19 s on 32 vCPUs (Intel Xeon).", "PBEsol phonons and their Hall coefficient, in our DFT code (2 atoms): 74 s on 32 vCPUs (AMD EPYC).", "RPBE relaxation of the crystal, with a search for lower electronic states, in our DFT code (2 atoms): 20 s on 32 vCPUs (Intel Xeon).", "RPBE phonons and their Hall coefficient, in our DFT code (2 atoms): 331 s on 32 vCPUs (Intel Xeon)."]}